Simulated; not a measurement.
{"formula": "Ba8PtP2", "space_group": "C2/m", "property": "magnetic ground state among collinear orders", "method": {"name": "r²SCAN", "program": "dft", "known_error": "On metals with no moment on V to Ni or in an f shell in our tests, it told rightly whether a magnet has a net moment or is an antiferromagnet in 4 of 7, gave moments to 7 of 18 that have no magnetic order, and made weak magnets' moments several times too large. Its competing phases and elements may have used any of our builds. Put on one zero, their energies agreed within 0.13 meV per atom in nine of ten, but about one magnetic run in fifty ended in another state."}, "notes": ["The moments are spins alone, and a site's is that within a sphere whose radius is about 0.4 of its atom's shortest bond.", "A label such as Ba2 counts that element's sites, in the structure's order.", "The values with spin–orbit coupling rest on a further run, with no atom moved and the spins started along c. All the others leave it out.", "The polarisation is averaged over about 0.1 eV.", "r²SCAN can give a metal moments that are too large, or that the real one lacks, and can choose the wrong order."], "caution": "Some of these results are doubtful; see the notes after them.", "structure": {"cell": {"a": 13.662, "b": 9.96, "c": 8.025, "beta": 108.08}, "sites": [["Ba", "4i", 0.143, 0, 0.7554], ["Ba", "4i", 0.4351, 0, 0.2624], ["Ba", "8j", 0.1471, 0.2069, 0.2574], ["Pt", "2a", 0, 0, 0], ["P", "4i", 0.3075, 0, 0.534]], "relaxed_in": "r²SCAN", "starting_structure": "a calculated one from the Alexandria database"}, "values": {"magnetic_order": "ferromagnetic", "kind_of_order_is_decided_in_this_method": true, "net_moment_μB_per_formula_unit": 1.94, "magnetisation_T": 0.044, "site_moments_μB": {"Ba2": [0.13, 0.04], "P": 0.04}, "spin_polarisation_at_fermi_level_percent": 47, "with_spin_orbit": {"net_spin_moment_μB_per_formula_unit": 1.92}, "without_it_on_the_same_k_points": {"net_spin_moment_μB_per_formula_unit": 1.97}, "list_of_orders": [{"order": "parallel spins", "energy_meV_per_magnetic_atom": -1.8}, {"order": "parallel spins with another filling of the orbitals", "energy_meV_per_magnetic_atom": 17.3}, {"order": "no moments", "energy_meV_per_magnetic_atom": 194}]}, "ground_state": {"method": "r²SCAN", "program": "dft", "energy_above_hull_meV_per_atom": 69}, "notes_on_the_results": {"notes": ["By their coarse meshes of k-points, the list's energies can be several meV off.", "This is the lowest state found from seven collinear starts. The list's distances and energies, per magnetic atom, are from rougher runs with fewer k-points, on the structure to which parallel spins first relaxed. The lowest of them is this state. The list leaves out further states, from +27 up. The atoms that count as magnetic here are 1/8 of the Ba.", "Parallel spins gain 14.7 meV per magnetic atom by a distortion that changes the crystal's symmetry, to which an opposed start led. No other order was obtained there, so none is compared with it.", "A distortion to a lower symmetry shifts atoms by up to 0.05 Å, which is averaged out in the structure that is given."]}}